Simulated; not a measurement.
{"formula": "Sr2CuRuO6", "space_group": "I4/m", "property": "magnetic ground state among collinear orders", "method": {"name": "r²SCAN+U (U = 3 eV on Cu)", "program": "dft", "known_error": "It can choose the wrong order, or give one to a crystal that really has none, and on three antiferromagnets of divalent Cu in our tests, r²SCAN with a U made the strongest coupling 1.3 to 1.9 times the measured one. Its competing phases and elements may have used any of our builds. Put on one zero, their energies agreed within 0.13 meV per atom in nine of ten, but about one magnetic run in fifty ended in another state."}, "notes": ["The moments are spins alone, and a site's is that within a sphere whose radius is about 0.4 of its atom's shortest bond. That holds only a third to three quarters of a 4d or 5d ion's spin.", "A label such as O1 counts that element's sites, in the structure's order.", "The polarisation is averaged over about 0.1 eV."], "caution": "Some of these results are doubtful; see the notes after them.", "values": {"magnetic_order": "ferrimagnetic", "kind_of_order_is_decided_in_this_method": true, "net_moment_μB_per_formula_unit": 1.0, "magnetisation_T": 0.096, "site_moments_μB": {"Cu": -0.67, "Ru": 1.04, "O1": 0.1}, "spin_polarisation_at_fermi_level_percent": 100, "whole_band_gap_of_the_insulating_spin_eV": 1.11, "list_of_orders": [{"order": "the ground state's order (spins opposed in all of the Cu–Ru pairs at 3.78 Å and all at 4.26 Å)", "energy_meV_per_magnetic_atom": -14.1}, {"order": "spins opposed in half of the Cu–Ru pairs at 3.78 Å and half at 4.26 Å", "energy_meV_per_magnetic_atom": -2.3}, {"order": "spins opposed in all of the Cu–Ru pairs at 3.78 Å and none at 4.26 Å", "energy_meV_per_magnetic_atom": -2.1}, {"order": "parallel spins", "energy_meV_per_magnetic_atom": 0}]}, "structure": {"cell": {"a": 5.346, "c": 8.499}, "sites": [["Sr", "4d", 0, 0.5, 0.25], ["Cu", "2a", 0, 0, 0], ["Ru", "2b", 0, 0, 0.5], ["O", "4e", 0, 0, 0.2728], ["O", "8h", 0.1994, 0.3074, 0]], "relaxed_in": "r²SCAN+U (U = 3 eV on Cu)", "starting_structure": "a calculated one from the Alexandria database"}, "ground_state": {"method": "r²SCAN+U", "program": "dft", "energy_above_hull_meV_per_atom": 15}, "notes_on_the_results": {"notes": ["By their coarse meshes of k-points, the list's energies can be several meV off.", "Spins are opposed in all of the Cu–Ru pairs at 3.78 Å and in all at 4.25 Å. The pairs that O bridges at over 140° are Cu–O–Ru at 3.78 Å (156°) and 4.25 Å (180°), all opposed.", "This is the lowest state found from 12 collinear starts. The list's distances and energies, per Cu or Ru atom, are from rougher runs with fewer k-points, on the structure relaxed from parallel spins. With the two compared states relaxed and with the full k-points, this state lies 15.9 meV per Cu or Ru atom below parallel spins. The list leaves out further states, from +3.5 up.", "The Cu and Ru ions lie on a symmetry axis and, by a rough count from the net moment, may have their d level partly filled. Uniform strains that split it led to no clearly lower state, but no run started from a Jahn–Teller distortion that alternates from ion to ion. So r²SCAN+U could have missed a gap that needs such a distortion, or an order of the orbitals or charges.", "The electrons with a U may settle in several states, and this is the lowest that a search found in this cell.", "It is a half-metal, with its gap in the minority spin.", "The crystal comes out as a metal with its U, which suits insulators: a U favours moments, and an order of charges or orbitals that would open a gap can be missed.", "The ground state leaves out spin–orbit coupling, which is strong on Ru, and can change or remove the moments, and with them the order and any gap."]}}